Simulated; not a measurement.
{"formula": "AgAs3O8", "space_group": "C2/m", "property": "band gap", "method": {"name": "HSE06, without phonons or spin–orbit coupling, but for the values that name the coupling", "program": "dft", "known_error": "In our tests on 80 compounds of Cu or Ag, HSE06 missed the measured gap by 0.35 eV on average, and was usually too narrow."}, "notes": ["Coordinates of k are in the reciprocal axes of the conventional cell."], "values": {"band_gap_eV": 2.31, "gap_type": "indirect, but nearly direct", "valence_top_at": "zone-boundary point k = (0, 0, 0.5)", "conduction_bottom_at": "Γ", "least_direct_gap_eV": 2.33, "least_direct_gap_at": "Γ", "band_gap_with_spin_orbit_eV": 2.26}, "structure": {"cell": {"a": 7.931, "b": 5.252, "c": 7.601, "beta": 88.77}, "sites": [["Ag", "2a", 0, 0, 0], ["As", "2c", 0, 0, 0.5], ["As", "4i", 0.3499, 0, 0.7033], ["O", "4i", 0.2261, 0, 0.5208], ["O", "4i", 0.2708, 0, 0.9022], ["O", "8j", 0.0173, 0.2414, 0.3249]], "relaxed_in": "r²SCAN", "starting_structure": "a calculated one from the Open Quantum Materials Database"}, "ground_state": {"method": "r²SCAN", "program": "dft", "energy_above_hull_meV_per_atom": 39, "band_gap_eV": 1.08, "magnetic_order": "none"}, "notes_on_the_results": {"notes": ["The gap with spin–orbit coupling is HSE06's, less the 0.05 eV that the coupling takes from the gap in r²SCAN on this structure."]}, "run_times": {"this_property": ["HSE06 single point with band energies (12 atoms, 108 k-points, bands at 3 k-points): 30 s on 16 vCPUs (AMD EPYC).", "r²SCAN+SOC single point with band energies (12 atoms, 64 k-points, with a search for the band edges over many further k-points): 12 s on 16 vCPUs (AMD EPYC).", "Together these used 11 vCPU-minutes.", "Of these, the runs added for a study of the band edges with spin–orbit coupling (methods run: r²SCAN+SOC) used 3.2 vCPU-minutes.", "A calculation may also rest on runs that weren't added for it."]}}